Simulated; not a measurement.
{"formula": "MnInTeO6", "space_group": "Pc", "property": "magnetic ordering temperature, exchange couplings and magnons", "method": {"name": "r²SCAN+U (U = 1.7 eV on Mn) fit to collinear orders' energies, with a classical Monte Carlo", "program": "The DFT code and UppASD 6.0.2", "known_error": "On oxides and fluorides with a U it was mostly too low, and came within a quarter of the measured ordering temperature for 7 of 9 in our first test but only 1 of 11 in a second, where it gave 0.1 to 2 times the measured one, and it was far too high for a ferromagnetic iodide."}, "notes": ["The couplings are from the energies of collinear orders, with the relaxed crystal held. 14 runs were made, in cells of up to 72 atoms. The k-meshes have 27 to 54 points.", "The model leaves out anisotropy, which can hold a collinear order against a small gain.", "The Curie–Weiss temperature is much rougher than an ordering temperature, and can have the wrong sign where couplings compete.", "A coupling's neighbours are the number of such pairs that an atom of its first site has, on average.", "With the same couplings, quantum spins S would have mean-field and Curie–Weiss temperatures (S + 1)/S times as large as these classical ones.", "With a U the couplings and magnons may still be too strong. Classical spins order too low, which can hide that in the temperature.", "The values leave out spin–orbit coupling.", "The remaining notes are on the crystal's structure and ground state.", "In our tests on oxides, the gap in r²SCAN with a U missed measured ones by 0.5 eV on average, and was about as often too wide as too narrow.", "r²SCAN+U can choose the wrong magnetic order, or give one to a crystal that really has none.", "With a U, an order of the d orbitals can distort a crystal far more than it really does."], "caution": "Some of these results are doubtful; see the notes after them.", "structure": {"cell": {"a": 4.721, "b": 4.724, "c": 10.329, "beta": 115.04}, "sites": [["Mn", "2a", 0, 0.2396, 0], ["In", "2a", 0.3366, 0.2671, 0.3326], ["Te", "2a", 0.6701, 0.2392, 0.666], ["O", "2a", 0.016, 0.4121, 0.8322], ["O", "2a", 0.3342, 0.0458, 0.5136], ["O", "2a", 0.3824, 0.4753, 0.1626], ["O", "2a", 0.6484, 0.0468, 0.8238], ["O", "2a", 0.7286, 0.4389, 0.5169], ["O", "2a", 0.9615, 0.0546, 0.1574]], "relaxed_in": "r²SCAN+U (U = 1.7 eV on Mn)", "starting_structure": "a calculated one from the Alexandria database"}, "values": {"neel_temperature_K": null, "mean_field_temperature_K": null, "curie_weiss_temperature_K": 20, "model_keeps_the_order": false, "magnon_bandwidth_meV": null, "mean_spins_with_what_they_induce_μB": {"Mn": 4.0}, "chief_couplings": [{"pair": "Mn–Mn", "distance_Å": 4.72, "neighbours": 4, "spins": "parallel", "J_meV": -0.43}, {"pair": "Mn–Mn", "distance_Å": 5.64, "neighbours": 2, "spins": "opposed", "J_meV": 0.91}, {"pair": "Mn–Mn", "distance_Å": 5.72, "neighbours": 2, "spins": "opposed", "J_meV": 0.44}, {"pair": "Mn–Mn", "distance_Å": 5.78, "neighbours": 2, "spins": "opposed", "J_meV": -0.04}, {"pair": "Mn–Mn", "distance_Å": 5.86, "neighbours": 2, "spins": "opposed", "J_meV": -1.34}, {"pair": "Mn–Mn", "distance_Å": 6.68, "neighbours": 2, "spins": "parallel", "J_meV": 3.52}]}, "ground_state": {"method": "r²SCAN+U", "program": "dft", "energy_above_hull_meV_per_atom": 36, "magnetic_order": "antiferromagnetic", "kind_of_order_is_decided_in_this_method": false}, "notes_on_the_results": {"notes": ["These values belong to the calculated collinear order, which may well not be the real one, and another order would have others. With no atom moved, an order that alternates from cell to cell lies 1.7 meV per Mn lower than the order that the search found.", "They are fitted to E = −Σ J e·e over pairs of unit vectors, so a positive J favours parallel spins. There are 7 couplings, out to 6.7 Å, which take in those of longer bonds. The fit misses the energies by 0.04 meV per spin, where those energies span 11 meV per spin. One of the orders lies 2.6 meV per spin below the calculated order.", "All of one atom's couplings add up to: Mn +5.33 meV. In such a sum each counts as positive where it favours this order. In the model, parallel spins lie 0.03 meV per spin above this order, with the structure held.", "Cooled in UppASD, the model ends in another collinear order, 2.5 meV per spin below this order. That gain is 48.9% of the cooled state's energy. In that state the Mn–Mn pairs at 4.72 Å that are parallel in this order have a mean cosine of −1.00, and the Mn–Mn pairs at 5.72 Å that are opposed in this order have a mean cosine of +1.00.", "In a classical Monte Carlo (UppASD) the cooled state orders at 25 K, against 40 K in mean field. Since that state isn't the collinear order that was calculated, neither of its temperatures is given as a value.", "The remaining notes are on the crystal's structure and ground state.", "The crystal's relaxation began in space group P4_2nm with 18 atoms in the primitive cell, and didn't keep that symmetry.", "The magnetic order is undecided, since the lowest states are too close to rank with confidence.", "The gap depends on the order: in r²SCAN+U and on the same k-points, another state, with a net moment of 4.0 μB per formula unit, has a gap that is 0.05 eV narrower."]}, "run_times": {"this_property": ["r²SCAN+U single point, 14 runs (spin-polarised): from 25 s (36 atoms, 54 k-points) to 99 s (72 atoms, 30 k-points) on 16 vCPUs (AMD EPYC), summing to 15 min.", "UppASD, classical Heisenberg Monte Carlo temperature scan with the model's ground state (4 spins and 28 couplings per cell, supercells of some thousands of spins): 47 s on 16 vCPUs (AMD EPYC).", "Together these used 4.2 vCPU-hours."]}}